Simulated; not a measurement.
{"formula": "CuCd(SeO3)2", "space_group": "P2_1/c", "property": "relaxed structure and ground state", "method": {"name": "r²SCAN+rVV10", "program": "dft", "in_general": "The crystal is relaxed with density functional theory in a plane-wave PAW code, using r²SCAN+rVV10, with spin. That is r²SCAN, a meta-GGA functional, with the nonlocal rVV10 term for dispersion forces. DFT starts from a learned potential's guess (PET-MAD or PET-OMat) where that lies near the starting structure, and from the starting structure too where the guess goes far. A few collinear magnetic orders are tried wherever a moment survives, and the relaxation keeps the starting symmetry unless such an order lowers it. All this is at 0 K, for perfectly ordered crystals, without zero-point energy, spin–orbit coupling or a Hubbard U.", "caveats": ["r²SCAN binds monovalent Cu in oxides too weakly against divalent Cu and the metal, by about 0.1 eV for each Cu atom in our test against measurement. So it makes Cu₂O unstable against CuO and Cu, though the real one is stable."]}, "notes": ["r²SCAN binds monovalent Cu in oxides too weakly against divalent Cu and the metal, by about 0.1 eV for each Cu atom in our test against measurement. So it makes Cu₂O unstable against CuO and Cu, though the real one is stable."], "values": {"volume_Å3_per_atom": 13.87, "density_g_per_cm3": 5.15, "formation_energy_eV_per_atom": -0.999, "cohesive_energy_eV_per_atom": 3.79, "band_gap_eV": 1.73, "least_direct_gap_eV": 1.73, "magnetic_order": "antiferromagnetic", "net_spin_moment_μB_per_formula_unit": 0.0, "largest_atomic_spin_moment_μB": 0.68}, "structure": {"cell": {"a": 7.48, "b": 10.288, "c": 7.225, "beta": 93.55}, "sites": [["Cu", "4e", 0.1839, 0.083, 0.4752], ["Cd", "4e", 0.2403, 0.0513, 0.018], ["Se", "4e", 0.0697, 0.7236, 0.7499], ["Se", "4e", 0.443, 0.6064, 0.1957], ["O", "4e", 0.0453, 0.6232, 0.9345], ["O", "4e", 0.0465, 0.614, 0.5728], ["O", "4e", 0.1398, 0.2056, 0.2686], ["O", "4e", 0.2833, 0.014, 0.7121], ["O", "4e", 0.3697, 0.0104, 0.3322], ["O", "4e", 0.4799, 0.6373, 0.4243]], "relaxed_in": "r²SCAN+rVV10", "starting_structure": "a measured one from the Crystallography Open Database", "before_relaxation": {"space_group": "P2_1/c", "cell": {"a": 7.515, "b": 10.394, "c": 7.257, "beta": 94.4}, "sites": [["Cu", "4e", 0.1835, 0.0819, 0.4769], ["Cd", "4e", 0.2396, 0.0497, 0.0134], ["Se", "4e", 0.0676, 0.7201, 0.7462], ["Se", "4e", 0.4468, 0.6071, 0.1975], ["O", "4e", 0.0433, 0.6198, 0.9278], ["O", "4e", 0.0477, 0.6139, 0.5687], ["O", "4e", 0.139, 0.2109, 0.2787], ["O", "4e", 0.2882, 0.011, 0.7123], ["O", "4e", 0.3685, 0.0144, 0.3305], ["O", "4e", 0.4866, 0.6382, 0.424]]}}, "measured": ["Measured at an unlisted temperature: a = 7.515 Å, b = 10.394 Å, c = 7.257 Å and β = 94.40° (Cao et al., Dalton Transactions, 2015; COD 7035127). The relaxed volume is 1.8% smaller. In the measured cell, the relaxed fractional coordinates put every atom within 0.10 Å of its measured place."], "notes_on_the_results": {"notes": ["Relaxed CuCd(SeO₃)₂: space group P2_1/c, 40 atoms in the primitive cell, 13.87 Å³ per atom, 5.15 g/cm³", "Neighbours: Cu has 5 O (4 at 1.92 to 1.97 and 1 at 2.37 Å). Cd has 7 O at 2.29 to 2.75 Å [1 more O at 3.15 Å]. Se1 and Se2 have 3 O at 1.69 to 1.74 Å [SeO₃ trigonal pyramid]. O1 has 1 Se at 1.71 Å and 2 Cu at 1.92 and 2.37 Å. O2 has 1 Se at 1.71 Å and 2 Cd at 2.29 and 2.30 Å. O3, O4 and O5 have 1 Se at 1.73 to 1.74 Å, 1 Cu at 1.93 to 1.97 Å (Se–O–Cu 115 to 117°) and 1 Cd at 2.29 to 2.56 Å. O6 has 1 Se at 1.69 Å and 2 Cd at 2.29 and 2.75 Å. The shortest Cu–Cu distance is 3.28 Å, Cu–Cd 3.37 Å and Cd–Cd 3.74 Å.", "Formation energy: −0.999 eV per atom, from fcc Cu (space group Fm-3m), hcp Cd (space group P6_3/mmc), trigonal Se (space group P3_121) and O₂ molecules.", "Magnetism: antiferromagnetic, with no net moment. Spins are parallel out to 4.99 Å, and opposed in all of the Cu–Cu pairs at 5.02 Å and in none at 6.60 Å. The spins form (100) layers 2.8 to 4.7 Å apart, two up and two down. The moments within atomic spheres, whose radii are about 0.4 of each atom's shortest bond and so grow with it, are Cu ±0.68, O1 ±0.07, O3 ±0.07, O4 ±0.05, O5 ±0.07 μB.", "This is the lowest state found from 14 collinear starts. On the structure relaxed from parallel spins, rougher runs with fewer k-points give the states these energies in meV per Cu, by the share of Cu–Cu pairs that are opposed: this order (none at 3.28 Å, none at 4.99 Å and all at 5.02 Å), −1.1; all at 3.28 Å, none at 4.99 Å and all at 5.02 Å, 0.0; parallel, 0; none at 3.28 Å, half at 4.99 Å and all at 5.02 Å, +0.9. With the full k-points, and relaxed only where that promised a gain, this state lies 1.1 meV per Cu below parallel spins. Relaxing this order promised next to no gain, so its structure is the one to which the parallel start relaxed. The list leaves out further states, from +1.2 up.", "Band gap (r²SCAN+rVV10): 1.73 eV, direct. That is in the zone of the magnetic cell, which is twice as large as the crystal's primitive cell and folds its bands."]}, "run_times": {"this_calculation": ["The learned potential PET-MAD, first guess at the structure, which DFT may not use (40 atoms): 17 s on 4 vCPUs (AMD EPYC).", "r²SCAN+rVV10 single point, 19 runs (spin-polarised): from 10 s (40 atoms, 12 k-points, light settings) to 97 s (40 atoms, 84 k-points) on 16 vCPUs, summing to 9.1 min.", "r²SCAN+rVV10 single point (40 atoms, 12 k-points, light settings): 15 s on 4 vCPUs (AMD EPYC).", "r²SCAN+rVV10 relaxation (40 atoms, 24 k-points, spin-polarised, 7 steps): 34 s on 16 vCPUs (AMD EPYC).", "r²SCAN+rVV10 single point with band energies, 2 runs (80 atoms, 42 k-points, spin-polarised): 2.2 min (bands at 15 k-points) and 2.4 min (bands at 36 k-points) on 16 vCPUs (AMD EPYC).", "Together these used 3.9 vCPU-hours."]}}